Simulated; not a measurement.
{"formula": "Mg2PtCu", "space_group": "Fm-3m", "property": "relaxed structure and formation energy", "method": {"name": "r²SCAN", "program": "our DFT code", "known_error": "On alloys and other crystals with few anions or none in our tests, it missed measured formation enthalpies by 0.05 eV per atom and volumes by 1.5% on average. Its competing phases and elements may have used any of our builds. Put on one zero, their energies agreed within 0.13 meV per atom in nine of ten, but about one magnetic run in fifty ended in another state."}, "notes": ["A learned potential took the relaxation's first steps, and DFT finished it. No distortion of lower symmetry was looked for, except any that an order of spins or orbitals brings, so the crystal may be unstable against one.", "The values with spin–orbit coupling rest on a further run, with no atom moved. All the others leave it out. In our tests on six compounds, our DFT code and VASP differed by 0.01 eV per atom on average in the coupling's effect on the formation energy.", "The hull is built from a list of measured and predicted phases of these elements, in the same method. Most of those were relaxed by a learned potential and then loosely by DFT, which in a few left the potential's cell as it was.", "In our tests the cohesive energies of 22 transition metals missed by 0.4 eV per atom on average, and a compound carries its elements' errors in proportion.", "The states at the Fermi level are averaged over about 0.1 eV.", "The formation energy is relative to hcp Mg, fcc Pt and fcc Cu.", "Our list of phases has no other structure of this formula, so none was compared."], "structure": {"cell": {"a": 6.258}, "sites": [["Mg", "8c", 0.25, 0.25, 0.25], ["Pt", "4a", 0, 0, 0], ["Cu", "4b", 0.5, 0.5, 0.5]], "relaxed_in": "r²SCAN", "before_relaxation": {"source": "a calculated one from the Alexandria database", "space_group": "Fm-3m", "cell": {"a": 6.323}, "sites": [["Mg", "8c", 0.25, 0.25, 0.25], ["Pt", "4a", 0, 0, 0], ["Cu", "4b", 0.5, 0.5, 0.5]]}}, "values": {"formation_energy_eV_per_atom": -0.53, "energy_above_hull_meV_per_atom": 29, "cohesive_energy_eV_per_atom": 3.78, "band_gap_eV": 0.0, "states_at_fermi_level_per_eV_per_atom": 0.3, "unenhanced_sommerfeld_coefficient_mJ_per_K2_per_mol_of_atoms": 0.72, "density_g_per_cm3": 8.33, "volume_Å3_per_atom": 15.32, "magnetic_order": "none", "formation_energy_with_spin_orbit_eV_per_atom": -0.509, "band_gap_with_spin_orbit_eV": 0.0, "states_at_fermi_level_with_spin_orbit_per_eV_per_atom": 0.31, "dimensions_of_bonding": 3, "is_polar": false, "nearest_neighbours_Å": {"Mg–Cu": 2.71, "Mg–Pt": 2.71}, "neighbours": {"Mg": "4 Cu at 2.71 Å, 4 Pt at 2.71 Å and 6 Mg at 3.13 Å", "Pt": "8 Mg at 2.71 Å and 6 Cu at 3.13 Å", "Cu": "8 Mg at 2.71 Å and 6 Pt at 3.13 Å"}, "lowest_mixture_of_other_formulas": [{"formula": "Mg2Pt", "space_group": "I4/mcm", "share_of_atoms": 0.5, "formation_energy_eV_per_atom": -0.739, "structure_is_from": "the Materials Project"}, {"formula": "Mg2PtCu3", "space_group": "R-3m", "share_of_atoms": 0.5, "formation_energy_eV_per_atom": -0.379, "structure_is_by_analogy": true}], "energy_above_that_mixture_meV_per_atom": 29}, "notes_on_the_results": {"notes": ["The relaxed crystal is itself among the listed phases, one built by analogy with a form of Mg₂PtAg.", "No lower state came from starting with parallel spins."]}, "run_times": {"relaxation_and_ground_state": ["The learned potential PET-MAD, first guess at the structure, which DFT may not use (4 atoms): 16 s on 4 vCPUs (AMD EPYC).", "Our DFT code, r²SCAN single point, 4 runs (4 atoms): from 5 s (5×5×5 k-mesh, spin-polarised) to 5 s (8×8×8 k-mesh, spin-polarised, light settings) on 4 vCPUs (AMD EPYC), summing to 20 s.", "Our DFT code, r²SCAN relaxation, 2 runs (4 atoms, 4 steps): 6 s (9×9×9 k-mesh) and 12 s (15×15×15 k-mesh) on 4 vCPUs (AMD EPYC).", "Our DFT code, r²SCAN single point with band energies (4 atoms, 9×9×9 k-mesh, bands at 132 k-points): 6 s on 4 vCPUs (AMD EPYC).", "Our DFT code, r²SCAN single point with density of states (4 atoms, 13×13×13 k-mesh): 11 s on 4 vCPUs (AMD EPYC).", "Our DFT code, r²SCAN+SOC single point with density of states (4 atoms, 13×13×13 k-mesh): 8 s on 16 vCPUs (AMD EPYC).", "Together these used 6.9 vCPU-minutes."]}}